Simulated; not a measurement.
{"fragment": "CCCHCO", "formula": "C4HO", "face": "Ir(100)", "about": "Part of a network of reactions for the thermal atomic layer deposition of Ir on itself. The slab was cut from the crystal at rev-vdW-DF2's lattice (a = 3.859 Å), and is 7.7 Å thick, with its lowest 60% of atoms held. In rev-vdW-DF2 its surface energy is 22% above that of the lowest face that was tried, (111). In rev-vdW-DF2's tests of this slab with Cl, CO and an adatom, a finer k-mesh than the energies' moved an energy of adsorption by up to 0.009 eV (0.5%), a wider cell (where the site was the same) by 0.02 eV (0.9%), and more held layers by 0.06 eV (3.3%), where the percentages are of those energies' mean size. This face is as it was cut. A real clean Ir(100) takes on a denser, nearly hexagonal top layer, which many adsorbates undo, and which wasn't calculated.", "method": "Plane-wave PAW DFT. rev-vdW-DF2 made the structures and vibrations, from starts that learned potentials proposed, and r²SCAN+rVV10, optB88-vdW and RPBE are single points on those structures. optB88-vdW is close kin to rev-vdW-DF2, so their agreement shows little, and RPBE has no dispersion, so it binds large fragments too weakly. A star marks what is adsorbed. Each fragment is alone in its cell on a clean face, where a film that grows is crowded and rough. Energies are electronic, with no zero-point energy unless they say so. The slab is Ir80, with its lowest 48 atoms held, in a cell of 1.19 nm² by 25 Å, with a dipole correction. Its k-mesh is 2×2 shifted for structures and 3×3 shifted for energies, which are extrapolated from a Gaussian smearing of 0.2 eV. Each energy had a search for lower electronic states. rev-vdW-DF2's also tested for a magnet, and the other methods have spin only where it found one. Free molecules and solids were relaxed in rev-vdW-DF2 too, in cells and meshes of their own, and each method has one cutoff for them and the slab. Atoms count as bonded within 1.22 times the sum of their covalent radii plus 0.1 Å, and hollows of different stacking aren't told apart. Wavenumbers are with the slab held still, so by the reduced mass the stretch of a bond to one of its atoms is too low, by up to about half where that atom is much the lighter.", "search": "The learned potential PET-MAD relaxed 112 starts, which were made by docking it at random sites. It then tried 96 changes to the lowest. Another learned potential relaxed 144 more starts. DFT relaxed 5 of the proposed structures.", "known_errors": ["Against 9 binding energies of H, O and small molecules on Ru, Rh and Ir, derived from measurements, the mean absolute error was 0.33 eV (29% of the mean size) in rev-vdW-DF2, 0.49 (43%) in r²SCAN+rVV10, 0.33 (29%) in optB88-vdW and 0.29 (25%) in RPBE. In rev-vdW-DF2, all of them were too strong. RPBE's error is mostly that of NH₃ and two alkanes, which it binds too weakly or not at all. In rev-vdW-DF2, 7 differences between them of over 0.2 eV (0.61 on average) were 25% off, and 100% had the right sign. So rev-vdW-DF2 missed our pass mark (0.2 eV and 25%, with differences under 50% off and 85% right in sign). Trends between faces are barely tested. No measured case had a halogen, a precursor or a large ligand, or was on Mo or a compound.", "A random 75 early fragments were searched again, about three times as hard and from another seed. In rev-vdW-DF2 that found a state over 0.1 eV lower (3% of a mean formation energy) in 6 of them, by at most 0.8 eV. The larger ones among them had had about 50 to 65 starts on PET-MAD, where later ones have 112."], "formation_energy_eV": {"reaction": "4 CH4(g) + H2O(g) → CCCHCO* + 8.5 H2(g)", "rev-vdW-DF2": 4.57, "r²SCAN+rVV10": 5.05, "optB88-vdW": 4.65, "RPBE": 6.02, "range": "1.45 eV, 29% of their mean size (0.48 eV without RPBE)", "signs": "agree"}, "in_rev-vdW-DF2": {"bonded": "C to 2 Ir (×2); C to 1 Ir (×2)", "bonds_to_the_slab_Å": {"C1–Ir(s)": [2.0, 2.02], "C2–Ir(s)": [2.03, 2.16], "C3–Ir(s)": [2.17], "C5–Ir(s)": [2.08]}, "own_bonds_Å": {"C1–C2": 1.44, "C2–C3": 1.43, "C3–H4": 1.1, "C3–C5": 1.51, "C5–O6": 1.21}, "bader_charge_e": -0.64, "bader_charges_e": {"C1": -0.29, "C2": -0.23, "C3": -0.07, "H4": 0.1, "C5": 0.88, "O6": -1.03}, "work_function_eV": {"clean": 5.81, "with_it": 5.79}, "d_band_centre_of_the_bonded_atoms_when_clean_eV": -2.02, "largest_move_of_a_slab_atom_Å": 0.16, "wavenumbers_cm-1": "64 171 239 288 366 413 427 505 529 557 630 836 920 1001 1183 1312 1678 3032", "poses_and_their_eV_above_it_on_the_structures_mesh": [["C to 2 Ir (×2); C to 1 Ir (×2)", 0.0], ["C to 2 Ir (×2); C to 1 Ir (×2); O to 1 Ir", 0.11], ["C to 2 Ir (×3); C to 1 Ir", 0.17], ["C to 2 Ir (×3); C to 1 Ir; O to 1 Ir", 0.29], ["C to 3 Ir; C to 2 Ir (×2); C to 1 Ir; O to 1 Ir", 0.43]], "structure_Å": "C1 0.00 0.00 1.18; C2 1.40 0.05 1.50; C3 2.26 -0.94 2.09; H4 1.87 -1.59 2.88; C5 3.76 -0.89 2.00; O6 4.52 -0.85 2.94; Ir(s) -1.00 -1.38 0.11; Ir(s) -0.99 1.35 0.11; Ir(s) 1.74 -1.53 0.07; Ir(s) 1.77 1.43 0.07; Ir(s) 4.42 -1.35 0.09"}, "run_times": ["a search for a fragment's poses with the learned potential PET-MAD (86 atoms): 851 s on 16 vCPUs (AMD EPYC).", "relaxations with a learned potential, and not DFT (86 atoms): 9 s on one shared H100.", "rev-vdW-DF2 relaxation of a slab, 6 runs (80 to 86 atoms): 58 to 211 s each on 16 vCPUs (AMD EPYC, Intel Xeon).", "rev-vdW-DF2 single point on a slab, with a search for lower electronic states, 3 runs (80 to 86 atoms): 29 to 641 s each on 16 vCPUs (AMD EPYC).", "r²SCAN+rVV10 single point on a slab, with a search for lower electronic states, 2 runs (80 to 86 atoms): 193 to 258 s each on 16 vCPUs (AMD EPYC, Intel Xeon).", "optB88-vdW single point on a slab, with a search for lower electronic states, 2 runs (80 to 86 atoms): 49 to 72 s each on 16 vCPUs (AMD EPYC).", "RPBE single point on a slab, with a search for lower electronic states, 2 runs (80 to 86 atoms): 52 to 56 s each on 16 vCPUs (AMD EPYC).", "rev-vdW-DF2 force constants of an adsorbate by finite differences in the DFT code (86 atoms): 1,387 s on 16 vCPUs (Intel Xeon)."]}